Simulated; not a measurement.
{"formula": "Rh2S3", "space_group": "Pbcn", "property": "spin–orbit splittings at the band edges", "method": {"name": "r²SCAN with spin–orbit coupling", "program": "dft", "known_error": "In our tests on 11 semiconductors with no atom heavier than tellurium, r²SCAN's split-off energies were typically 5% under the measured ones (in Carrier and Wei, arXiv:cond-mat/0403409), while its gaps are usually too narrow, and its spin splittings have had only one test against measurement (Sakano et al., arXiv:1205.3005)."}, "notes": ["The bands, and so the gap, were made self-consistent with spin–orbit coupling, with no atom moved.", "The crystal has an inversion, which with time reversal keeps every level twofold, so no band's spins are split.", "Coordinates of k are in the reciprocal axes of the conventional cell."], "caution": "The crystal's structure or ground state is in some doubt; see the notes after the results.", "structure": {"cell": {"a": 8.513, "b": 6.005, "c": 6.163}, "sites": [["Rh", "8d", 0.1064, 0.2487, 0.0327], ["S", "4c", 0, 0.548, 0.25], ["S", "8d", 0.1515, 0.1092, 0.3935]], "relaxed_in": "r²SCAN", "starting_structure": "a measured one from the Crystallography Open Database"}, "values": {"r²SCAN_gap_without_the_coupling_eV": 0.46, "r²SCAN_gap_with_the_coupling_eV": 0.45, "valence_top_at": "Γ", "conduction_bottom_at": "near k = (0, 0.1, 0)", "valence_spin_splitting_meV": 0, "valence_spin_splitting_coefficient_α_eV_Å": 0, "conduction_spin_splitting_meV": 0, "conduction_spin_splitting_coefficient_α_eV_Å": 0}, "measured": ["Measured: band gap 0.8 eV (300 K, thermal activation).", "Measured: band gap 0.8 eV (orthorhombic, thermal gap)."], "ground_state": {"method": "r²SCAN", "program": "dft", "energy_above_hull_meV_per_atom": 0, "magnetic_order": "none"}, "notes_on_the_results": {"notes": ["Without the coupling, neither edge is a threefold level that lies clear of the other bands, so no split-off energy is given.", "The remaining notes are on the crystal's structure and ground state.", "In r²SCAN, a gap as narrow as this crystal's is often half the real one, or less."]}, "run_times": {"this_property": ["r²SCAN+SOC single point with band energies (20 atoms, 72 k-points, with a search for the band edges over many further k-points): 6.2 min on 16 vCPUs (AMD EPYC)."]}}